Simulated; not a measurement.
{"formula": "Ti3PdN", "space_group": "Pm-3m", "property": "optical response and colour of a metal", "method": {"name": "r²SCAN", "program": "dft", "known_error": "In our tests on 21 metals, its reflectance near 633 nm missed the measured one by 4 percentage points in the median, but by 19 to 28 in copper, TiN and AuAl₂, and in an earlier test by 38 in VN."}, "notes": ["The spectrum is that of independent particles, without local fields or spin–orbit coupling. The free electrons' damping isn't calculated, but taken as 0.1 eV. The transitions between bands are smeared by 0.1 eV, and their lifetimes, which would smooth peaks and dips, are left out.", "A reflectance is a flat surface's at normal incidence, and the colour is that of its mirror reflection in daylight. They and ε are means over polarisations. The film is free-standing and has that mean ε, and the sunlight is AM1.5G. The sphere is far smaller than the wavelength, and a value for a range is a mean over photon energy. The dip is the lowest clear local minimum from 390 to 750 nm, and its place is only rough.", "The lowest plasmon is taken as the first energy at which ε₁ rises through zero with an ε₂ under 2, or under 5 if that zero is sharp. The strongest peak of energy loss can lie far higher. Over 8 eV ε₁ often grazes zero, so the plasmon can be many eV wide, and another zero could have counted. Its energy hasn't been tested against measurement."], "structure": {"cell": {"a": 4.091}, "sites": [["Ti", "3c", 0, 0.5, 0.5], ["Pd", "1a", 0, 0, 0], ["N", "1b", 0.5, 0.5, 0.5]], "relaxed_in": "r²SCAN", "starting_structure": "a calculated one from the Alexandria database"}, "values": {"unscreened_plasma_energy_of_free_electrons_eV": 3.39, "lowest_plasmon_eV": 13.36, "interband_onset_eV": null, "reflectance_percent": {"450 nm": 46, "550 nm": 56, "633 nm": 54, "650 nm": 57}, "permittivity_at_633_nm": {"ε1": -1.0, "ε2": 20}, "dip_in_reflectance": {"wavelength_nm": 460, "reflectance_percent": 44}, "interband_ε2": {"0.5 eV": 19, "0.75 eV": 31, "1 eV": 29, "1.25 eV": 22, "1.5 eV": 27, "2 eV": 18, "3 eV": 15, "5 eV": 7.8}, "plasmonic_quality_−ε1/ε2_at_633_nm": 0.05, "colour_CIELAB": {"L*": 78, "a*": -6, "b*": 6, "C*": 8}, "sunlight_absorbed_by_an_opaque_piece_percent": 46, "daylight_through_a_10_nm_film_percent": 21, "absorption_of_a_small_sphere_in_water_um2_per_um3": {"400 to 700 nm": 14, "700 to 1350 nm": 4.1}, "mean_interband_ε2_from_800_to_2500_nm": 26}, "ground_state": {"method": "r²SCAN", "program": "dft", "energy_above_hull_meV_per_atom": 15, "magnetic_order": "none"}, "notes_on_the_results": {"notes": ["The mean ε₁ first rises through zero at 0.53 eV, but with an ε₂ of 28 that is too damped to count as a plasmon. The lowest zero that is sharp, or has little loss, is the plasmon at 13.36 eV.", "Up to 8 eV, the mean ε₂ of the transitions between bands has local peaks of 31 at 0.8 eV, 34 at 1.7 eV and 13 at 5.6 eV. It is already over 1 at 0.3 eV, the lowest energy that is looked at, so no onset is given. A clear window, in which it stays under 1 just above the plasmon, is looked for only where the plasmon lies under 5 eV.", "Between 0.5 and 5 eV, a small sphere of it in water absorbs with its most prominent peak at 4.96 eV, where its cross-section for each volume is 52 μm² per μm³ and ε is 0.64 + 7.9i. The sphere's plasmon needs ε₁ near −3.5 and a small ε₂.", "The remaining notes are on the crystal's structure and ground state.", "The crystal lies 15 meV per atom above another structure of this formula, one from Alexandria in space group Imma."]}, "run_times": {"this_property": ["r²SCAN single point with independent-particle optics (5 atoms, 864 k-points, 72 bands, k·p interpolation between the k-points): 37 s on 4 vCPUs (Intel Xeon)."]}}